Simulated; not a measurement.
{"formula": "PdSe6Cl2", "space_group": "P2_1/c", "property": "effective masses", "method": {"name": "r²SCAN+rVV10 without spin–orbit coupling or phonons, as the bare bands' conductivity masses, averaged over each edge's carriers at 300 K", "program": "The DFT code and BoltzTraP2 26.3.1", "known_error": "In our tests against HSE06 with spin–orbit coupling, r²SCAN's mean masses were 8% off for the electrons of 12 semiconductors and 13% off for the holes of nine, which were mostly too light."}, "notes": ["A carrier's mass is the harmonic mean over directions.", "The distance to the next band is the least at one k-point, among the states within 0.1 eV of the edge.", "Coordinates of k are in the reciprocal axes of the conventional cell.", "The remaining notes are on the crystal's structure and ground state.", "In our tests on compounds of Rh, Ir, Pd, Pt or Au with oxygen or a halogen, the gap in r²SCAN+rVV10 was typically 30 to 50% narrower than HSE06's, which may itself be too wide."], "caution": "Some of these results are doubtful; see the notes after them.", "structure": {"cell": {"a": 4.291, "b": 8.493, "c": 12.96, "beta": 99.42}, "sites": [["Pd", "2a", 0, 0, 0], ["Se", "4e", 0.0243, 0.1346, 0.3581], ["Se", "4e", 0.1828, 0.7308, 0.9929], ["Se", "4e", 0.1805, 0.12, 0.6487], ["Cl", "4e", 0.3788, 0.0302, 0.1478]], "relaxed_in": "r²SCAN+rVV10", "starting_structure": "a calculated one from the Materials Project"}, "values": {"electron_mass_mₑ": 1.2, "electron_masses_by_direction_mₑ": {"at 21° from [101]": 0.45, "along b": 3.3, "at 30° from a": 14}, "electron_density_of_states_mass_mₑ": 4.6, "effective_density_of_conduction_states_at_300_K_per_cm3": 2.5e+20, "conduction_bottom_at": "near k = (0.47, 0.29, 0.06)", "distance_to_the_next_conduction_band_eV": 0.0, "hole_mass_mₑ": 2.6, "hole_masses_by_direction_mₑ": {"along b": 2.1, "at 16° from [101]": 2.6, "at 26° from a": 3.3}, "hole_density_of_states_mass_mₑ": 2.5, "effective_density_of_valence_states_at_300_K_per_cm3": 1e+20, "valence_top_at": "zone-boundary point k = (0.5, 0, 0)", "distance_to_the_next_valence_band_eV": 0.0}, "ground_state": {"method": "r²SCAN+rVV10", "program": "dft", "energy_above_hull_meV_per_atom": 7, "magnetic_order": "none"}, "notes_on_the_results": {"notes": ["HSE06 puts the conduction bottom near k = (0.28, 0.03, −0.5), so the electrons' masses may differ from these."]}, "run_times": {"this_property": ["r²SCAN+rVV10 single point with band energies, 6 runs (18 atoms, 24 k-points): from 8 s (bands at 40 k-points) to 78 s (bands at 320 k-points) on 16 vCPUs, summing to 4.0 min.", "r²SCAN+rVV10 single point with band energies (18 atoms, 24 k-points, bands at 1 k-point): 14 s on 4 vCPUs (AMD EPYC).", "BoltzTraP2, band interpolation and Boltzmann transport (18 atoms, 6 bands, 628 irreducible k-points): 20 s on 4 vCPUs (AMD EPYC).", "Together these used 65 vCPU-minutes."]}}